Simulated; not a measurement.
{"formula": "AgInSnS4", "space_group": "Imma", "property": "refractive index and optical absorption", "method": {"name": "r²SCAN by independent particles, moved to HSE06's gap, without excitons, local fields, phonons or spin–orbit coupling", "program": "dft", "known_error": "In our tests on 54 crystals with direct gaps over 1.2 eV, it missed the refractive index measured below the gap by 3% on average, while Abbe numbers were about a quarter too high, and absorption near the edge was often only half the measured."}, "notes": ["The onsets share the error of HSE06's gap. In our tests on 80 compounds of Cu or Ag, HSE06 missed the measured gap by 0.35 eV on average, and was usually too narrow.", "The remaining notes are on the crystal's structure and ground state.", "r²SCAN puts Cu's and Ag's filled d levels too high, so such a compound's gap is typically 0.6 to 1.1 eV too narrow, and can close."], "values": {"refractive_index_at_long_wavelengths": 2.67, "electronic_permittivity": 7.11, "refractive_index_at_589_nm": 2.92, "refractive_index_at_589_nm_by_polarisation": {"along a": 2.91, "along b": 2.93, "along c": 2.91}, "birefringence_at_long_wavelengths": 0.016, "birefringence_at_589_nm": 0.029, "abbe_number": null, "onset_of_direct_absorption_at_1_per_μm_eV": 1.67, "onset_above_band_gap_eV": 0.22, "onset_of_direct_absorption_at_10_per_μm_eV": 2.75, "direct_absorption_at_589_nm_per_μm": 6.7, "efficiency_of_an_ideal_solar_cell_0.5_μm_thick_by_direct_absorption_percent": 25.1}, "structure": {"cell": {"a": 7.65, "b": 7.657, "c": 10.825}, "sites": [["Ag", "4e", 0, 0.25, 0.6177], ["In", "4a", 0, 0, 0], ["Sn", "4c", 0.25, 0.25, 0.25], ["S", "8h", 0, 0.0186, 0.2457], ["S", "8i", 0.2324, 0.25, 0.014]], "relaxed_in": "r²SCAN", "starting_structure": "a calculated one from the Materials Project"}, "ground_state": {"method": "r²SCAN", "program": "dft", "energy_above_hull_meV_per_atom": 0, "magnetic_order": "none"}, "notes_on_the_results": {"notes": ["Every transition is moved up by 0.56 eV, which makes the least direct gap 1.57 eV, as in HSE06. The band gap in HSE06 is 1.45 eV, and without phonons nothing is absorbed between the two.", "The transition across r²SCAN's least direct gap, at Γ, is allowed: its Kane energy 2|p|²/m is 1.05 eV, as a mean over polarisations (3.2 along a, 0.00 along b and 0.00 along c). Another strong transition lies only 0.10 eV higher, and isn't counted.", "The polarisations' onsets lie close together: their spread, from where one reaches 1 per μm to where all do, is 0.07 eV.", "Up to 9 eV, the mean ε₂, smoothed, has peaks of 11 at 5.6 eV and 9.8 at 6.8 eV.", "Light of 589 nm lies above the direct gap, so the index there is the real part of a complex one, which we haven't tested and which can change fast with the wavelength. The mean index doesn't rise from 656 nm to 486, where it is 2.96 and 2.86, so it has no Abbe number.", "Sunlight (AM1.5G) offers 31.0 mA/cm² above the band gap of 1.45 eV, of which a film 500 nm thick on a mirror, with no reflection at its front, absorbs 23.8 by direct transitions. With only the radiative loss of a perfect absorber with that gap, a film's efficiency would be 25.1%."]}, "run_times": {"this_property": ["HSE06 single point with band energies (14 atoms, 48 k-points, bands at 6 k-points): 37 s on 16 vCPUs (AMD EPYC).", "r²SCAN single point with independent-particle optics, 2 runs (14 atoms, 5×5×5 k-mesh): 24 s (1 k-point for the optics, 21 empty bands) and 12 min (60 empty bands) on 4 vCPUs (AMD EPYC).", "Together these used 59 vCPU-minutes."]}}